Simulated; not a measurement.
{"material": "amorphous Si₀.₇Hf₀.₃O₁.₇₁N₀.₁₉ on Si", "family": "amorphous insulators on silicon, germanium and other cubic channels", "design": {"channel": "Si", "host": "Si", "guest": "Hf", "share": 0.3, "nitrogen": 0.1}, "what": "one cell of amorphous Si₀.₇Hf₀.₃O₁.₇₁N₀.₁₉", "formula": "Hf12N8O68Si28", "method": "Quenched from the melt with the learned potential PET-MAD, which also gave the vibrations, and relaxed with its cell in r²SCAN (our DFT code). The gap with vibrations is from one snapshot, so its difference from the gap at rest is noisy. A gap is at Γ. It passes over one filled level for every 20 anions, and up to as many empty ones that are spread over fewer than ten atoms. The optical permittivity is from r²SCAN in VASP.", "check_against_measurements": {"summary": "This method failed its check, against internal photoemission from one group on 12 channels and photoemission from seven groups on silicon. Between channels, a change in the insulator's conduction edge over the channel's valence edge was 0.68 eV off (root mean square), where 0.5 was allowed and predicting no change gives 0.70. A change of insulator was 0.69 eV off for electrons, against 0.64, and 0.87 for holes, against 0.92. Without silica, both were about twice as far off as predicting no change. Against internal photoemission, the conduction edges of insulators other than silica lay 0.5 eV too low on silicon, on average, and 0.5 eV too high on germanium. Barriers for holes were 0.7 eV too high on average, and Al₂O₃'s and HfO₂'s on silicon 0.9 to 2.3 eV too high. Nine of the alloy channels weren't compared, SiGe among them. The channel's gap, which the barrier for electrons subtracts, is unchecked, as are the density, the permittivity and the bonds.", "properties": {}}, "caveats": ["By our own rule, a cell is partly crystallised if its cations' strongest Bragg peak is over half a perfect crystal's. Glassy ones have 0.15 to 0.4 of it, and some lie between.", "The hybrid's gaps of these glasses can miss those of real films by about 2 eV either way. Silica's is 9.9 eV against a measured 8.9 (Afanas'ev and Stesmans, 2000)."], "quench_ps": 13.8, "partly_crystallised": false, "density_g_cm3": 4.213, "optical_permittivity_zz": 2.783, "gap_ev": {"r2scan": 4.767, "hse06": 5.84, "dielectric_dependent_pbe0": 7.635, "dielectric_dependent_pbe0_with_vibrations": 7.33}, "cations": {"Hf": {"anions_around": 5.833, "median_bond_angstrom": 2.077}, "Si": {"anions_around": 4.0, "median_bond_angstrom": 1.634}}, "largest_force_left_ev_angstrom": 0.037, "structure_from_learned_potential": {"lattice_angstrom": [[11.798, 0.0, 0.0], [0.0, 11.798, 0.0], [0.0, 0.0, 11.798]], "sites_fractional": [["O", 0.8412, 0.8775, 0.7816], ["Si", 0.7897, 0.3741, 0.3165], ["O", 0.0984, 0.2789, 0.3105], ["Si", 0.7622, 0.1919, 0.8904], ["Hf", 0.2364, 0.1284, 0.9448], ["O", 0.3844, 0.6643, 0.3191], ["O", 0.5853, 0.6044, 0.534], ["Hf", 0.4985, 0.0479, 0.9176], ["Hf", 0.991, 0.9995, 0.8668], ["O", 0.4988, 0.9078, 0.0071], ["O", 0.1271, 0.9478, 0.1944], ["O", 0.3258, 0.6337, 0.6914], ["N", 0.0648, 0.4436, 0.4768], ["O", 0.5082, 0.3674, 0.0595], ["Si", 0.6687, 0.8069, 0.079], ["N", 0.1101, 0.5024, 0.2801], ["O", 0.6142, 0.5715, 0.2601], ["Si", 0.3617, 0.2633, 0.34], ["O", 0.8683, 0.1072, 0.8936], ["O", 0.3754, 0.1913, 0.6082], ["O", 0.2686, 0.32, 0.0115], ["Si", 0.5927, 0.3025, 0.4662], ["O", 0.4227, 0.8234, 0.7787], ["Si", 0.2926, 0.2784, 0.6725], ["O", 0.954, 0.3238, 0.1363], ["O", 0.538, 0.3812, 0.5631], ["Hf", 0.5442, 0.6747, 0.3786], ["Hf", 0.0735, 0.4199, 0.6575], ["O", 0.3433, 0.7211, 0.9775], ["Si", 0.3194, 0.8463, 0.508], ["O", 0.8523, 0.4994, 0.0429], ["Hf", 0.5052, 0.7211, 0.6809], ["Si", 0.1503, 0.3932, 0.3694], ["O", 0.0032, 0.877, 0.9892], ["N", 0.3232, 0.5005, 0.8831], ["Si", 0.801, 0.3853, 0.7296], ["O", 0.3667, 0.2838, 0.2047], ["O", 0.1549, 0.0435, 0.8166], ["O", 0.7438, 0.0163, 0.618], ["O", 0.2197, 0.7543, 0.5448], ["Si", 0.1973, 0.6896, 0.6649], ["O", 0.1673, 0.282, 0.6244], ["Si", 0.6599, 0.0557, 0.5146], ["O", 0.7203, 0.457, 0.6455], ["Si", 0.981, 0.2489, 0.2495], ["O", 0.2892, 0.2579, 0.8156], ["Si", 0.124, 0.5972, 0.1746], ["Si", 0.0062, 0.5343, 0.383], ["O", 0.4159, 0.1704, 0.0059], ["O", 0.4455, 0.0542, 0.7577], ["O", 0.1832, 0.5595, 0.0529], ["N", 0.2984, 0.8762, 0.3678], ["Si", 0.398, 0.2918, 0.0736], ["Si", 0.301, 0.7635, 0.2733], ["O", 0.9624, 0.6616, 0.3851], ["O", 0.5486, 0.7262, 0.0839], ["O", 0.9914, 0.6424, 0.1471], ["O", 0.12, 0.3956, 0.8321], ["O", 0.906, 0.8302, 0.2534], ["Si", 0.8581, 0.9463, 0.6573], ["O", 0.8224, 0.4651, 0.8369], ["O", 0.8839, 0.8637, 0.5509], ["O", 0.5282, 0.0294, 0.547], ["O", 0.3221, 0.9892, 0.9302], ["N", 0.3159, 0.959, 0.6013], ["O", 0.6634, 0.193, 0.507], ["O", 0.3107, 0.1384, 0.3628], ["O", 0.3981, 0.5556, 0.1005], ["O", 0.3642, 0.8407, 0.1658], ["Si", 0.3793, 0.5184, 0.7495], ["Si", 0.8358, 0.3684, 0.0816], ["Si", 0.6006, 0.9463, 0.2847], ["N", 0.5169, 0.5455, 0.7323], ["O", 0.671, 0.9128, 0.1681], ["O", 0.8183, 0.6758, 0.8839], ["O", 0.491, 0.2702, 0.3826], ["O", 0.1098, 0.5872, 0.6679], ["O", 0.6525, 0.5463, 0.9697], ["Hf", 0.0348, 0.8157, 0.1409], ["Si", 0.2415, 0.3797, 0.8861], ["Si", 0.7836, 0.5523, 0.9324], ["Si", 0.7512, 0.787, 0.8381], ["O", 0.237, 0.11, 0.1327], ["O", 0.6869, 0.3801, 0.4021], ["O", 0.7012, 0.8478, 0.9516], ["O", 0.6463, 0.1218, 0.9115], ["O", 0.7391, 0.724, 0.3737], ["N", 0.1788, 0.7243, 0.2098], ["O", 0.075, 0.0957, 0.006], ["O", 0.9654, 0.0169, 0.6966], ["O", 0.9991, 0.1191, 0.2124], ["O", 0.3344, 0.4103, 0.6759], ["O", 0.4971, 0.0316, 0.2543], ["Si", 0.417, 0.0587, 0.6212], ["Hf", 0.8391, 0.6523, 0.2514], ["Hf", 0.3308, 0.0102, 0.2603], ["Si", 0.5916, 0.4949, 0.6206], ["O", 0.8712, 0.2643, 0.3316], ["O", 0.7423, 0.3776, 0.1862], ["O", 0.9194, 0.3659, 0.6674], ["O", 0.5457, 0.8289, 0.3252], ["N", 0.6965, 0.9864, 0.3906], ["O", 0.7592, 0.7128, 0.1183], ["O", 0.7821, 0.2843, 0.9916], ["Hf", 0.5606, 0.5241, 0.1067], ["Hf", 0.2818, 0.9167, 0.7717], ["O", 0.873, 0.4868, 0.3258], ["O", 0.7488, 0.2654, 0.7737], ["Hf", 0.8229, 0.8635, 0.3982], ["Si", 0.1036, 0.07, 0.1391], ["Si", 0.4315, 0.7985, 0.0518], ["Si", 0.3097, 0.5867, 0.0021], ["O", 0.6573, 0.7628, 0.7425], ["O", 0.4429, 0.7772, 0.528], ["O", 0.2822, 0.3631, 0.3938], ["O", 0.1757, 0.7883, 0.7587]]}, "structure_after_r2scan": {"lattice_angstrom": [[11.594, 0.052, -0.011], [0.052, 11.999, 0.03], [-0.011, 0.03, 11.697]], "sites_fractional": [["O", 0.8439, 0.8779, 0.7765], ["Si", 0.7842, 0.379, 0.3033], ["O", 0.0925, 0.2783, 0.3133], ["Si", 0.761, 0.191, 0.8858], ["Hf", 0.2355, 0.1287, 0.9469], ["O", 0.3918, 0.6686, 0.3164], ["O", 0.5894, 0.6065, 0.5305], ["Hf", 0.4988, 0.045, 0.9224], ["Hf", 0.9913, 0.9981, 0.8661], ["O", 0.5018, 0.9014, 0.0023], ["O", 0.1217, 0.9427, 0.1908], ["O", 0.3281, 0.6322, 0.6991], ["N", 0.0619, 0.4402, 0.4829], ["O", 0.5158, 0.3604, 0.0752], ["Si", 0.6766, 0.8098, 0.0809], ["N", 0.1091, 0.4996, 0.2856], ["O", 0.6422, 0.5876, 0.2669], ["Si", 0.3532, 0.2495, 0.3448], ["O", 0.866, 0.1042, 0.8897], ["O", 0.3723, 0.1911, 0.6138], ["O", 0.2719, 0.3203, 0.0187], ["Si", 0.5863, 0.301, 0.4586], ["O", 0.424, 0.8188, 0.7782], ["Si", 0.2895, 0.2789, 0.6776], ["O", 0.9605, 0.3225, 0.1281], ["O", 0.5226, 0.39, 0.5411], ["Hf", 0.549, 0.6918, 0.3819], ["Hf", 0.0756, 0.425, 0.6649], ["O", 0.3523, 0.7133, 0.9821], ["Si", 0.3189, 0.8471, 0.5097], ["O", 0.8758, 0.4887, 0.0041], ["Hf", 0.5064, 0.7155, 0.6815], ["Si", 0.1466, 0.3889, 0.3742], ["O", 0.0004, 0.8758, 0.9879], ["N", 0.3316, 0.4965, 0.889], ["Si", 0.7882, 0.3817, 0.7204], ["O", 0.3615, 0.2748, 0.2099], ["O", 0.1577, 0.0452, 0.8167], ["O", 0.7475, 0.0178, 0.6106], ["O", 0.223, 0.7541, 0.5507], ["Si", 0.1981, 0.6912, 0.6719], ["O", 0.1613, 0.2822, 0.6319], ["Si", 0.6601, 0.0663, 0.5113], ["O", 0.716, 0.4334, 0.6137], ["Si", 0.9786, 0.2481, 0.2441], ["O", 0.2912, 0.2592, 0.8215], ["Si", 0.1228, 0.5946, 0.1796], ["Si", 0.0028, 0.5306, 0.3886], ["O", 0.4174, 0.1689, 0.0096], ["O", 0.4416, 0.0499, 0.7613], ["O", 0.1905, 0.5564, 0.0606], ["N", 0.2948, 0.8729, 0.3685], ["Si", 0.402, 0.2869, 0.0806], ["Si", 0.2999, 0.7634, 0.273], ["O", 0.9568, 0.6552, 0.3944], ["O", 0.5574, 0.7304, 0.0953], ["O", 0.9872, 0.6385, 0.1538], ["O", 0.1219, 0.3988, 0.8406], ["O", 0.9107, 0.8341, 0.2642], ["Si", 0.8633, 0.949, 0.6538], ["O", 0.7651, 0.4731, 0.8159], ["O", 0.8958, 0.8688, 0.5482], ["O", 0.5283, 0.038, 0.5472], ["O", 0.3218, 0.9897, 0.9365], ["N", 0.316, 0.9586, 0.6021], ["O", 0.6666, 0.2023, 0.5115], ["O", 0.2989, 0.1277, 0.3653], ["O", 0.412, 0.5507, 0.1072], ["O", 0.3615, 0.8404, 0.1639], ["Si", 0.3821, 0.5146, 0.7516], ["Si", 0.8467, 0.3714, 0.0641], ["Si", 0.5991, 0.9568, 0.2786], ["N", 0.5213, 0.5379, 0.7259], ["O", 0.675, 0.9193, 0.1649], ["O", 0.8246, 0.6735, 0.8754], ["O", 0.4845, 0.2453, 0.3882], ["O", 0.1097, 0.5905, 0.6736], ["O", 0.6612, 0.5566, 0.9885], ["Hf", 0.0276, 0.8089, 0.1407], ["Si", 0.2457, 0.3802, 0.8936], ["Si", 0.7826, 0.5533, 0.9211], ["Si", 0.7565, 0.7859, 0.8342], ["O", 0.2309, 0.1069, 0.1337], ["O", 0.6669, 0.3728, 0.3718], ["O", 0.7071, 0.8443, 0.9494], ["O", 0.6441, 0.1235, 0.9109], ["O", 0.7358, 0.7448, 0.3874], ["N", 0.1766, 0.721, 0.212], ["O", 0.0694, 0.0935, 0.0043], ["O", 0.9691, 0.0205, 0.695], ["O", 0.9943, 0.1183, 0.2131], ["O", 0.3283, 0.4106, 0.6791], ["O", 0.4904, 0.0356, 0.2418], ["Si", 0.4146, 0.0598, 0.6228], ["Hf", 0.826, 0.656, 0.2693], ["Hf", 0.3232, 0.0055, 0.2585], ["Si", 0.5885, 0.4913, 0.6066], ["O", 0.8605, 0.2664, 0.3168], ["O", 0.7499, 0.401, 0.1672], ["O", 0.9205, 0.3769, 0.6863], ["O", 0.5439, 0.8429, 0.3245], ["N", 0.6943, 0.0025, 0.3837], ["O", 0.777, 0.7256, 0.1228], ["O", 0.7844, 0.2833, 0.9851], ["Hf", 0.5755, 0.5142, 0.1217], ["Hf", 0.2843, 0.9167, 0.7756], ["O", 0.8671, 0.4857, 0.3316], ["O", 0.7462, 0.2607, 0.7664], ["Hf", 0.8245, 0.8809, 0.3992], ["Si", 0.0967, 0.064, 0.1378], ["Si", 0.4372, 0.7952, 0.055], ["Si", 0.3193, 0.5817, 0.0095], ["O", 0.6603, 0.7601, 0.7393], ["O", 0.4475, 0.7788, 0.5276], ["O", 0.2791, 0.3518, 0.4008], ["O", 0.1767, 0.7904, 0.7641]]}, "run_times": ["r²SCAN and HSE06 on the channel's crystal in our DFT code (8 atoms): 26 s on 16 vCPUs (Intel Xeon).", "melt, quench and vibrations of the glass with PET-MAD, 6 runs (116 atoms): 943 to 2,788 s each on 4 vCPUs (AMD EPYC, Intel Xeon).", "r²SCAN relaxation of the glass in our DFT code, 6 runs (116 atoms): 164 to 532 s each on 16 vCPUs (AMD EPYC, Intel Xeon).", "levels of the glass in our DFT code, once with HSE06 and twice with dielectric-dependent PBE0, 6 runs (116 atoms): 365 to 622 s each on 16 vCPUs (AMD EPYC, Intel Xeon).", "melt and quench of the insulator on the channel with PET-MAD, 10 runs (228 atoms): 996 to 1,320 s each on 16 vCPUs (AMD EPYC).", "r²SCAN relaxation of the stack in our DFT code, 10 runs (228 atoms): 113 to 448 s each on 16 vCPUs (Intel Xeon)."]}